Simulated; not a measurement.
{"formula": "LaAg4Zn2", "space_group": "I4/mmm", "property": "orbital make-up of the electronic states", "method": {"name": "r²SCAN, with Löwdin's projections of the states", "program": "our DFT code", "known_error": "In our tests on 61 crystals, our DFT code and VASP agreed within 0.05 eV on a centre and 1 point on a share nine times in ten, but another choice of orbitals often changes a share by 10 to 60% of itself, and typically moves a centre by 0.1 eV, or by 0.3 for an early metal's d and 0.7 for a metal's p."}, "notes": ["Our DFT code projects the states on free atoms' orbitals, made orthogonal by Löwdin's method, and our own script averages over energy, so counts and shares are approximate.", "A shell's centre is the mean energy of the middle 80% of its filled states, over all its element's atoms, and its marks are the means around their 10% and 90% points. Its count includes its share of the bonds, so a formally empty shell has one too.", "In our tests against measurement (in arXiv:1505.05245 and arXiv:2007.11150), r²SCAN put the d states of Zn and Cd 1.6 to 3.2 eV too high.", "Energies are from the Fermi level, and states are counted down to −12 eV, or −17 for La 5d and Zn 3d. A shell may have gaps between its marks, so its centre is a mean and needn't be a level. Weight in a distant band can pull a mark far out, and the centre too.", "Densities of states are of both spins, and are converged to about 5%, except beside narrow peaks and in dips. Those at the Fermi level are averaged over about 0.1 eV, so beside a steep edge they take in its tail.", "The d shell of La is wide enough to take in part of the neighbours' states, so its weight in the filled states and at the Fermi level can be too high.", "The f shell of La is empty in the free atom, so its count is mixed in from other states, and its weight in the filled states and at the Fermi level depends much on the projection."], "caution": "Some of these results are doubtful; see the notes after them.", "structure": {"cell": {"a": 7.055, "c": 5.359}, "sites": [["La", "2a", 0, 0, 0], ["Ag", "8h", 0.3046, 0.3046, 0], ["Zn", "4d", 0, 0.5, 0.25]], "relaxed_in": "r²SCAN", "starting_structure": "a calculated one from the Alexandria database"}, "values": {"filled_shells": {"La 5d": {"electrons_per_atom": 2.6, "centre_eV": -2.49, "lower_mark_eV": -6.2, "upper_mark_eV": -0.3}, "La 4f": {"electrons_per_atom": 0.2, "centre_eV": -2.4, "lower_mark_eV": -5.9, "upper_mark_eV": -0.1}, "Ag 4d": {"electrons_per_atom": 9.8, "centre_eV": -5.22, "lower_mark_eV": -6.2, "upper_mark_eV": -4.1}, "Zn 3d": {"electrons_per_atom": 10.0, "centre_eV": -7.5, "lower_mark_eV": -7.8, "upper_mark_eV": -7.0}}, "states_at_the_fermi_level_per_eV_per_atom": 0.47, "mean_states_per_eV_per_atom_in_ranges_from_the_fermi_level": {"−1.5 to 0 eV": 0.35, "−0.3 to 0 eV": 0.4, "0 to 0.3 eV": 0.47, "0 to 1.5 eV": 0.37}, "shares_at_the_fermi_level_percent": {"La 5d": 36, "Ag 4d": 5, "La 4f": 5, "the rest": 54}, "states_at_the_fermi_level_per_eV_per_atom_of_its_element": {"La 5d": 1.19, "La 4f": 0.15, "Ag 4d": 0.042, "Zn 3d": 0.006}}, "ground_state": {"method": "r²SCAN", "program": "our DFT code", "energy_above_hull_meV_per_atom": 27, "magnetic_order": "none"}, "notes_on_the_results": {"notes": ["Within 1.5 eV of the Fermi level the density of states, per eV and atom and averaged over about 0.1 eV, is highest (0.48) at +0.05 eV. Within 1.5 eV of the Fermi level it is lowest (0.24) at −1.30 eV.", "The rest of the states lies in shells that aren't named, such as most elements' outer s, or in no orbital, as between the atoms. At the Fermi level it is so large that the named shells are a poor description. Most metals' empty p shells aren't projected on, so their neighbours' counts and shares take in part of that weight."]}, "run_times": {"this_property": ["Our DFT code, r²SCAN single point with density of states (7 atoms, 8×8×8 k-mesh, 15×15×15 k-mesh for the density of states): 15 s on 16 vCPUs (AMD EPYC)."]}}